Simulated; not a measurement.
{"material": "amorphous Si₀.₈B₀.₂O₁.₉ on Si", "family": "amorphous insulators on silicon, germanium and other cubic channels", "design": {"channel": "Si", "host": "Si", "guest": "B", "share": 0.2, "nitrogen": 0}, "what": "one periodic stack of amorphous Si₀.₈B₀.₂O₁.₉ and Si(001), with two interfaces", "formula": "B8O92Si120", "method": "A stack is periodic, with two abrupt interfaces on Si(001), and has no native oxide, interlayer, hydrogen or fixed charge. The insulator has just enough extra anions to take the electrons of the faces' cut bonds. The insulator was melted and quenched between the faces by the learned potential PET-MAD, with every mass set to 25 u, under restraints that keep the channel whole, its back bonds free of anions, the anions apart and the film unpolarised. Then r²SCAN relaxed it for up to about eight steps at one k-point, with the channel's inner planes held, and lined up the two sides by the potentials at their atoms. The insulator's edges are medians over 6 cells of the glass alone, which PET-MAD quenched and r²SCAN relaxed. They are from PBE0 with 1/ε∞ of exact exchange, in one snapshot of PET-MAD's zero-point and 300 K vibrations. The channel's edges are HSE06's at r²SCAN's lattice, with the valence edge raised as spin–orbit coupling raises r²SCAN's. The code is our DFT code, but for the channel's lattice and spin–orbit shift and the glass's ε∞, which are VASP's.", "check_against_measurements": {"summary": "This method failed its check, against internal photoemission from one group on 12 channels and photoemission from seven groups on silicon. Between channels, a change in the insulator's conduction edge over the channel's valence edge was 0.68 eV off (root mean square), where 0.5 was allowed and predicting no change gives 0.70. A change of insulator was 0.69 eV off for electrons, against 0.64, and 0.87 for holes, against 0.92. Without silica, both were about twice as far off as predicting no change. Against internal photoemission, the conduction edges of insulators other than silica lay 0.5 eV too low on silicon, on average, and 0.5 eV too high on germanium. Barriers for holes were 0.7 eV too high on average, and Al₂O₃'s and HfO₂'s on silicon 0.9 to 2.3 eV too high. Nine of the alloy channels weren't compared, SiGe among them. The channel's gap, which the barrier for electrons subtracts, is unchecked, as are the density, the permittivity and the bonds.", "properties": {}}, "caveats": ["The potential feels no long-range field, and it sets where the ions near the interface end up, and so the interface's dipole. Melting eight pairs again in r²SCAN moved their mean barriers by up to 0.7 eV, and the standard errors leave that out.", "A stack has a gap if r²SCAN gives it over 0.3 eV at its one k-point. The others are averaged in, and the mean is unsound if they are the majority.", "By our own rule, a cell is partly crystallised if its cations' strongest Bragg peak is over half a perfect crystal's. Glassy ones have 0.15 to 0.4 of it, and some lie between.", "The hybrid's gaps of these glasses can miss those of real films by about 2 eV either way. Silica's is 9.9 eV against a measured 8.9 (Afanas'ev and Stesmans, 2000)."], "against_photoemission": "This very pair wasn't compared. In the check's SiO₂ on Si, the insulator's conduction edge over the channel's valence edge is 0.11 eV below the median of 3 series of measurements (whose values span 0.2 eV), and the barrier for holes is 1.13 eV above the median of 5 series of measurements (whose values span 0.5 eV). This design may miss by another amount.", "this_stack": {"electron_barrier_ev": 3.541, "hole_barrier_ev": 5.462, "r2scan_gap_at_one_k_point_ev": 0.684}, "mean_of_all_stacks": {"electron_barrier_ev": 3.015, "hole_barrier_ev": 5.987, "percent_with_a_gap": 100.0}, "partly_crystallised": false, "strongest_bragg_peak_of_the_cations": 0.181, "mean_atom_of_the_channel_faces": {"bonds_to_insulator_anions": 2.0, "bonds_to_insulator_cations": 0.0, "bonds_along_the_face": 0.0, "share_with_under_four_bonds": 0.062}, "largest_force_left_ev_angstrom": 0.063, "quench_ps": 13.8, "structure_from_learned_potential": {"lattice_angstrom": [[10.88, 0.0, 0.0], [0.0, 10.88, 0.0], [0.0, 0.0, 31.17]], "sites_fractional": [["Si", 0.9923, 0.9966, 0.4416], ["Si", 0.2554, 0.2669, 0.4244], ["Si", 0.0263, 0.5208, 0.4351], ["Si", 0.2187, 0.7231, 0.4215], ["Si", 0.5352, 0.058, 0.4402], ["Si", 0.7531, 0.2503, 0.4295], ["Si", 0.4642, 0.4718, 0.4388], ["Si", 0.7813, 0.7881, 0.4453], ["Si", 0.1231, 0.3881, 0.3858], ["Si", 0.3839, 0.1286, 0.3904], ["Si", 0.123, 0.8894, 0.3927], ["Si", 0.385, 0.6265, 0.3926], ["Si", 0.6239, 0.3856, 0.3936], ["Si", 0.8881, 0.1272, 0.3915], ["Si", 0.6294, 0.8871, 0.4011], ["Si", 0.8728, 0.6337, 0.3986], ["Si", 0.0026, 0.2533, 0.3469], ["Si", 0.2565, 0.0022, 0.3489], ["Si", 0.999, 0.751, 0.3506], ["Si", 0.2564, 0.5079, 0.3465], ["Si", 0.5054, 0.2566, 0.348], ["Si", 0.7528, 0.0014, 0.3509], ["Si", 0.5092, 0.7605, 0.3523], ["Si", 0.7528, 0.5086, 0.3513], ["Si", 0.125, 0.125, 0.3054], ["Si", 0.375, 0.375, 0.3054], ["Si", 0.125, 0.625, 0.3054], ["Si", 0.375, 0.875, 0.3054], ["Si", 0.625, 0.125, 0.3054], ["Si", 0.875, 0.375, 0.3054], ["Si", 0.625, 0.625, 0.3054], ["Si", 0.875, 0.875, 0.3054], ["Si", 0.0, 0.0, 0.2618], ["Si", 0.25, 0.25, 0.2618], ["Si", 0.0, 0.5, 0.2618], ["Si", 0.25, 0.75, 0.2618], ["Si", 0.5, 0.0, 0.2618], ["Si", 0.75, 0.25, 0.2618], ["Si", 0.5, 0.5, 0.2618], ["Si", 0.75, 0.75, 0.2618], ["Si", 0.125, 0.375, 0.2181], ["Si", 0.375, 0.125, 0.2181], ["Si", 0.125, 0.875, 0.2181], ["Si", 0.375, 0.625, 0.2181], ["Si", 0.625, 0.375, 0.2181], ["Si", 0.875, 0.125, 0.2181], ["Si", 0.625, 0.875, 0.2181], ["Si", 0.875, 0.625, 0.2181], ["Si", 0.0, 0.25, 0.1745], ["Si", 0.25, 0.0, 0.1745], ["Si", 0.0, 0.75, 0.1745], ["Si", 0.25, 0.5, 0.1745], ["Si", 0.5, 0.25, 0.1745], ["Si", 0.75, 0.0, 0.1745], ["Si", 0.5, 0.75, 0.1745], ["Si", 0.75, 0.5, 0.1745], ["Si", 0.125, 0.125, 0.1309], ["Si", 0.375, 0.375, 0.1309], ["Si", 0.125, 0.625, 0.1309], ["Si", 0.375, 0.875, 0.1309], ["Si", 0.625, 0.125, 0.1309], ["Si", 0.875, 0.375, 0.1309], ["Si", 0.625, 0.625, 0.1309], ["Si", 0.875, 0.875, 0.1309], ["Si", 0.0037, 0.9995, 0.0849], ["Si", 0.2485, 0.2492, 0.0876], ["Si", 0.0033, 0.4985, 0.0872], ["Si", 0.2506, 0.7487, 0.0869], ["Si", 0.5012, 0.0009, 0.0881], ["Si", 0.7583, 0.2411, 0.0852], ["Si", 0.508, 0.4982, 0.087], ["Si", 0.7505, 0.746, 0.0882], ["Si", 0.1335, 0.3826, 0.042], ["Si", 0.3599, 0.1084, 0.0464], ["Si", 0.1256, 0.8695, 0.041], ["Si", 0.386, 0.6305, 0.0451], ["Si", 0.6353, 0.3699, 0.0432], ["Si", 0.8835, 0.1179, 0.0363], ["Si", 0.6343, 0.8787, 0.046], ["Si", 0.8696, 0.6153, 0.0449], ["Si", 0.9997, 0.2706, 0.9979], ["Si", 0.2677, 0.943, 0.988], ["Si", 0.9745, 0.7538, 0.0027], ["Si", 0.2906, 0.4872, 0.0012], ["Si", 0.4742, 0.2595, 0.0126], ["Si", 0.7709, 0.9635, 0.9952], ["Si", 0.4969, 0.773, 0.0034], ["Si", 0.7831, 0.4662, 0.9973], ["O", 0.5776, 0.9274, 0.7092], ["Si", 0.279, 0.6468, 0.5905], ["Si", 0.4082, 0.4495, 0.5338], ["O", 0.9625, 0.8769, 0.6042], ["Si", 0.9929, 0.7318, 0.5971], ["Si", 0.7728, 0.5508, 0.9008], ["O", 0.3273, 0.3273, 0.5264], ["O", 0.5805, 0.1319, 0.6674], ["O", 0.8995, 0.8259, 0.6918], ["B", 0.0949, 0.8943, 0.9287], ["Si", 0.4034, 0.1494, 0.9329], ["O", 0.067, 0.6631, 0.804], ["O", 0.6939, 0.0007, 0.9517], ["O", 0.6556, 0.1461, 0.4458], ["O", 0.5882, 0.3426, 0.7573], ["O", 0.5335, 0.597, 0.6555], ["O", 0.2595, 0.1084, 0.8022], ["O", 0.6423, 0.7474, 0.5733], ["O", 0.2874, 0.5407, 0.9528], ["Si", 0.0372, 0.6753, 0.9114], ["Si", 0.3886, 0.1715, 0.7903], ["O", 0.0444, 0.0055, 0.9418], ["Si", 0.9419, 0.9634, 0.7063], ["Si", 0.88, 0.992, 0.6209], ["O", 0.4712, 0.0412, 0.9081], ["O", 0.3891, 0.747, 0.5886], ["O", 0.8264, 0.3273, 0.4657], ["O", 0.8287, 0.0133, 0.8269], ["O", 0.9509, 0.0461, 0.6633], ["O", 0.4974, 0.92, 0.5474], ["Si", 0.6073, 0.9833, 0.6621], ["O", 0.8193, 0.3524, 0.7857], ["O", 0.0033, 0.4233, 0.8343], ["O", 0.3664, 0.4746, 0.8746], ["Si", 0.4557, 0.3994, 0.7448], ["O", 0.5215, 0.9054, 0.6297], ["Si", 0.6807, 0.2442, 0.6732], ["O", 0.2697, 0.086, 0.953], ["O", 0.7186, 0.5032, 0.6087], ["O", 0.0356, 0.6703, 0.964], ["Si", 0.7498, 0.187, 0.5797], ["O", 0.7451, 0.5145, 0.9501], ["O", 0.7428, 0.9617, 0.6408], ["O", 0.754, 0.3172, 0.5536], ["B", 0.1744, 0.7127, 0.7903], ["O", 0.9553, 0.627, 0.7301], ["O", 0.1639, 0.6202, 0.891], ["Si", 0.8592, 0.4439, 0.8233], ["O", 0.4096, 0.6921, 0.8982], ["O", 0.4689, 0.5061, 0.4892], ["O", 0.4631, 0.5336, 0.7692], ["O", 0.0733, 0.9702, 0.7304], ["O", 0.074, 0.9735, 0.8079], ["O", 0.998, 0.4502, 0.4797], ["O", 0.9698, 0.6535, 0.6412], ["Si", 0.6789, 0.4437, 0.5633], ["Si", 0.5008, 0.0659, 0.5403], ["O", 0.8914, 0.8884, 0.4502], ["O", 0.718, 0.5482, 0.5291], ["Si", 0.3959, 0.5673, 0.6739], ["O", 0.0339, 0.8223, 0.9006], ["O", 0.0536, 0.0404, 0.4852], ["O", 0.757, 0.2329, 0.6293], ["B", 0.0808, 0.3276, 0.8305], ["O", 0.6885, 0.1657, 0.8024], ["Si", 0.306, 0.5841, 0.9035], ["O", 0.6777, 0.09, 0.8737], ["O", 0.4036, 0.8824, 0.9865], ["O", 0.3663, 0.2822, 0.756], ["B", 0.1027, 0.1645, 0.497], ["O", 0.6529, 0.6304, 0.8876], ["O", 0.78, 0.4354, 0.8675], ["O", 0.5651, 0.7158, 0.9612], ["O", 0.0713, 0.2388, 0.9512], ["Si", 0.8959, 0.6785, 0.6856], ["O", 0.6281, 0.1192, 0.5606], ["Si", 0.394, 0.6657, 0.761], ["O", 0.1867, 0.1569, 0.5324], ["Si", 0.1303, 0.1202, 0.9289], ["B", 0.1074, 0.9224, 0.769], ["O", 0.3884, 0.1428, 0.56], ["Si", 0.8045, 0.9306, 0.7844], ["Si", 0.9358, 0.6692, 0.7798], ["O", 0.1382, 0.702, 0.5845], ["O", 0.53, 0.423, 0.5631], ["Si", 0.7492, 0.6906, 0.5413], ["O", 0.0398, 0.2157, 0.816], ["O", 0.1294, 0.6295, 0.4473], ["O", 0.889, 0.6945, 0.5608], ["O", 0.2059, 0.8642, 0.946], ["O", 0.3126, 0.5506, 0.5523], ["O", 0.8905, 0.3666, 0.9854], ["O", 0.1695, 0.206, 0.4588], ["Si", 0.5536, 0.7224, 0.9091], ["O", 0.2942, 0.574, 0.636], ["O", 0.7415, 0.7571, 0.4943], ["Si", 0.5357, 0.9232, 0.7591], ["O", 0.8605, 0.0853, 0.5802], ["O", 0.6407, 0.3884, 0.6752], ["O", 0.5986, 0.8556, 0.8918], ["O", 0.2803, 0.6494, 0.7943], ["O", 0.4816, 0.0673, 0.4881], ["O", 0.6592, 0.903, 0.7867], ["Si", 0.6646, 0.5256, 0.6561], ["Si", 0.5159, 0.8244, 0.586], ["O", 0.8706, 0.8526, 0.9841], ["O", 0.3561, 0.6659, 0.7104], ["O", 0.1794, 0.821, 0.7681], ["O", 0.8839, 0.8066, 0.784], ["O", 0.361, 0.3657, 0.4381], ["O", 0.5061, 0.1971, 0.9656], ["O", 0.9956, 0.2428, 0.5048], ["O", 0.2008, 0.3391, 0.8424], ["O", 0.7535, 0.2213, 0.718], ["O", 0.7614, 0.6131, 0.6815], ["O", 0.3816, 0.3697, 0.9979], ["O", 0.4702, 0.0541, 0.7734], ["B", 0.9421, 0.3357, 0.4848], ["O", 0.3364, 0.2594, 0.9081], ["Si", 0.7134, 0.2679, 0.7657], ["Si", 0.1294, 0.1001, 0.8262], ["Si", 0.3362, 0.3337, 0.8627], ["O", 0.8415, 0.5809, 0.8044], ["O", 0.4064, 0.4331, 0.6968], ["O", 0.1506, 0.1053, 0.8782], ["Si", 0.6153, 0.996, 0.9072], ["B", 0.2963, 0.209, 0.5394], ["O", 0.8394, 0.0049, 0.7411], ["B", 0.7329, 0.092, 0.8346], ["O", 0.9074, 0.6175, 0.896], ["O", 0.4588, 0.798, 0.7692], ["O", 0.4296, 0.2532, 0.8329]]}, "structure_after_r2scan": {"lattice_angstrom": [[10.88, 0.0, 0.0], [0.0, 10.88, 0.0], [0.0, 0.0, 31.17]], "sites_fractional": [["Si", 0.9836, 0.9902, 0.4409], ["Si", 0.249, 0.2632, 0.4247], ["Si", 0.0223, 0.5161, 0.4349], ["Si", 0.2107, 0.7174, 0.4205], ["Si", 0.53, 0.0543, 0.4388], ["Si", 0.7446, 0.2477, 0.4304], ["Si", 0.4558, 0.4681, 0.4388], ["Si", 0.7744, 0.7839, 0.4444], ["Si", 0.1197, 0.3852, 0.3857], ["Si", 0.3783, 0.1261, 0.3906], ["Si", 0.1179, 0.8872, 0.3928], ["Si", 0.3809, 0.6243, 0.3927], ["Si", 0.6185, 0.3844, 0.3944], ["Si", 0.8816, 0.126, 0.3925], ["Si", 0.6256, 0.885, 0.4007], ["Si", 0.869, 0.6304, 0.399], ["Si", 0.999, 0.2496, 0.3472], ["Si", 0.2534, 0.9994, 0.3487], ["Si", 0.9962, 0.7469, 0.3506], ["Si", 0.2527, 0.5048, 0.3463], ["Si", 0.5018, 0.2542, 0.3483], ["Si", 0.7504, 0.9998, 0.3506], ["Si", 0.5067, 0.7578, 0.3518], ["Si", 0.7497, 0.5053, 0.3512], ["Si", 0.125, 0.125, 0.3054], ["Si", 0.375, 0.375, 0.3054], ["Si", 0.125, 0.625, 0.3054], ["Si", 0.375, 0.875, 0.3054], ["Si", 0.625, 0.125, 0.3054], ["Si", 0.875, 0.375, 0.3054], ["Si", 0.625, 0.625, 0.3054], ["Si", 0.875, 0.875, 0.3054], ["Si", 0.0, 0.0, 0.2618], ["Si", 0.25, 0.25, 0.2618], ["Si", 0.0, 0.5, 0.2618], ["Si", 0.25, 0.75, 0.2618], ["Si", 0.5, 0.0, 0.2618], ["Si", 0.75, 0.25, 0.2618], ["Si", 0.5, 0.5, 0.2618], ["Si", 0.75, 0.75, 0.2618], ["Si", 0.125, 0.375, 0.2181], ["Si", 0.375, 0.125, 0.2181], ["Si", 0.125, 0.875, 0.2181], ["Si", 0.375, 0.625, 0.2181], ["Si", 0.625, 0.375, 0.2181], ["Si", 0.875, 0.125, 0.2181], ["Si", 0.625, 0.875, 0.2181], ["Si", 0.875, 0.625, 0.2181], ["Si", 0.0, 0.25, 0.1745], ["Si", 0.25, 0.0, 0.1745], ["Si", 0.0, 0.75, 0.1745], ["Si", 0.25, 0.5, 0.1745], ["Si", 0.5, 0.25, 0.1745], ["Si", 0.75, 0.0, 0.1745], ["Si", 0.5, 0.75, 0.1745], ["Si", 0.75, 0.5, 0.1745], ["Si", 0.125, 0.125, 0.1309], ["Si", 0.375, 0.375, 0.1309], ["Si", 0.125, 0.625, 0.1309], ["Si", 0.375, 0.875, 0.1309], ["Si", 0.625, 0.125, 0.1309], ["Si", 0.875, 0.375, 0.1309], ["Si", 0.625, 0.625, 0.1309], ["Si", 0.875, 0.875, 0.1309], ["Si", 0.0014, 0.9994, 0.0851], ["Si", 0.248, 0.2483, 0.0873], ["Si", 0.0016, 0.4986, 0.0874], ["Si", 0.2484, 0.7496, 0.0873], ["Si", 0.4989, 0.0016, 0.088], ["Si", 0.7562, 0.2418, 0.0851], ["Si", 0.5067, 0.4978, 0.0871], ["Si", 0.7487, 0.7468, 0.0885], ["Si", 0.1292, 0.3801, 0.0423], ["Si", 0.3565, 0.1057, 0.045], ["Si", 0.1183, 0.8655, 0.0416], ["Si", 0.3813, 0.6286, 0.0459], ["Si", 0.6291, 0.3667, 0.0425], ["Si", 0.8782, 0.1156, 0.0364], ["Si", 0.6286, 0.8764, 0.0462], ["Si", 0.8632, 0.612, 0.0456], ["Si", 0.9931, 0.2693, 0.9989], ["Si", 0.2611, 0.9438, 0.9905], ["Si", 0.9663, 0.7501, 0.0037], ["Si", 0.2843, 0.4859, 0.0025], ["Si", 0.468, 0.2582, 0.011], ["Si", 0.7643, 0.9607, 0.9956], ["Si", 0.4899, 0.7705, 0.004], ["Si", 0.7766, 0.4642, 0.9981], ["O", 0.5616, 0.9175, 0.7081], ["Si", 0.2588, 0.6352, 0.5896], ["Si", 0.3933, 0.441, 0.533], ["O", 0.9433, 0.8652, 0.6036], ["Si", 0.9725, 0.72, 0.5962], ["Si", 0.7644, 0.5467, 0.901], ["O", 0.3184, 0.3162, 0.5252], ["O", 0.5594, 0.119, 0.6659], ["O", 0.8619, 0.8153, 0.6913], ["B", 0.0875, 0.8911, 0.9302], ["Si", 0.3906, 0.1453, 0.932], ["O", 0.0529, 0.6624, 0.8015], ["O", 0.6855, 0.9978, 0.9521], ["O", 0.6473, 0.1451, 0.4481], ["O", 0.5714, 0.3385, 0.7568], ["O", 0.5145, 0.5851, 0.6531], ["O", 0.2504, 0.1017, 0.8053], ["O", 0.6231, 0.734, 0.5715], ["O", 0.2777, 0.5419, 0.9543], ["Si", 0.0284, 0.6719, 0.912], ["Si", 0.376, 0.1668, 0.7903], ["O", 0.0338, 0.0014, 0.9427], ["Si", 0.9197, 0.9477, 0.7054], ["Si", 0.8617, 0.9812, 0.6196], ["O", 0.4588, 0.0338, 0.9091], ["O", 0.369, 0.7351, 0.5867], ["O", 0.8164, 0.3253, 0.4669], ["O", 0.8116, 0.0101, 0.827], ["O", 0.9315, 0.0316, 0.6628], ["O", 0.4795, 0.9081, 0.5463], ["Si", 0.5877, 0.9707, 0.6603], ["O", 0.8031, 0.3488, 0.7847], ["O", 0.991, 0.4232, 0.8322], ["O", 0.3576, 0.4696, 0.8766], ["Si", 0.4387, 0.3943, 0.7444], ["O", 0.5029, 0.8884, 0.6289], ["Si", 0.6588, 0.2316, 0.6717], ["O", 0.2577, 0.0842, 0.9526], ["O", 0.7035, 0.4909, 0.6079], ["O", 0.0257, 0.6666, 0.9645], ["Si", 0.7334, 0.1753, 0.5786], ["O", 0.7376, 0.5097, 0.9503], ["O", 0.7228, 0.9527, 0.6383], ["O", 0.7357, 0.3056, 0.5529], ["B", 0.163, 0.7112, 0.7903], ["O", 0.9365, 0.6231, 0.7292], ["O", 0.1546, 0.615, 0.8914], ["Si", 0.8456, 0.4403, 0.8222], ["O", 0.4008, 0.6882, 0.8985], ["O", 0.4545, 0.5041, 0.4898], ["O", 0.4504, 0.5292, 0.768], ["O", 0.0536, 0.9365, 0.7278], ["O", 0.0509, 0.9835, 0.8034], ["O", 0.9942, 0.4423, 0.4789], ["O", 0.9473, 0.6454, 0.641], ["Si", 0.6624, 0.4332, 0.5622], ["Si", 0.4871, 0.0534, 0.5384], ["O", 0.8828, 0.8842, 0.453], ["O", 0.7021, 0.5365, 0.5279], ["Si", 0.3775, 0.561, 0.6729], ["O", 0.0285, 0.8187, 0.9013], ["O", 0.049, 0.0362, 0.4836], ["O", 0.7378, 0.2198, 0.6286], ["B", 0.0719, 0.3305, 0.8282], ["O", 0.6726, 0.1633, 0.8025], ["Si", 0.2967, 0.581, 0.9047], ["O", 0.6617, 0.0873, 0.8739], ["O", 0.396, 0.8783, 0.9869], ["O", 0.35, 0.2764, 0.7559], ["B", 0.0934, 0.1602, 0.4967], ["O", 0.6439, 0.6258, 0.888], ["O", 0.771, 0.4314, 0.8673], ["O", 0.5567, 0.7118, 0.9616], ["O", 0.0611, 0.2361, 0.9518], ["Si", 0.8711, 0.6679, 0.6849], ["O", 0.6148, 0.1033, 0.5595], ["Si", 0.3808, 0.6608, 0.7598], ["O", 0.1743, 0.15, 0.5331], ["Si", 0.1171, 0.1169, 0.9289], ["B", 0.0919, 0.9173, 0.7687], ["O", 0.377, 0.1313, 0.559], ["Si", 0.7892, 0.9276, 0.7845], ["Si", 0.92, 0.6661, 0.7789], ["O", 0.1176, 0.6897, 0.584], ["O", 0.5137, 0.4153, 0.5632], ["Si", 0.7311, 0.6795, 0.5392], ["O", 0.0333, 0.2194, 0.8126], ["O", 0.1258, 0.6244, 0.4479], ["O", 0.8694, 0.683, 0.5601], ["O", 0.1974, 0.8632, 0.9483], ["O", 0.2929, 0.5356, 0.5528], ["O", 0.8857, 0.3667, 0.9861], ["O", 0.1619, 0.2089, 0.4601], ["Si", 0.5447, 0.7181, 0.9096], ["O", 0.2733, 0.5683, 0.6362], ["O", 0.727, 0.747, 0.4925], ["Si", 0.5207, 0.9178, 0.7581], ["O", 0.8468, 0.0765, 0.5796], ["O", 0.615, 0.3747, 0.6731], ["O", 0.5899, 0.8514, 0.8924], ["O", 0.265, 0.6405, 0.792], ["O", 0.4702, 0.0551, 0.4865], ["O", 0.644, 0.9005, 0.7859], ["Si", 0.6444, 0.5114, 0.6545], ["Si", 0.4968, 0.811, 0.5843], ["O", 0.8627, 0.8489, 0.9844], ["O", 0.3449, 0.6633, 0.7092], ["O", 0.1766, 0.8276, 0.7753], ["O", 0.8675, 0.803, 0.7844], ["O", 0.3581, 0.3573, 0.4392], ["O", 0.4949, 0.1983, 0.9631], ["O", 0.9836, 0.2352, 0.5047], ["O", 0.1911, 0.3435, 0.8407], ["O", 0.7311, 0.2132, 0.7172], ["O", 0.7405, 0.5949, 0.6819], ["O", 0.376, 0.3696, 0.997], ["O", 0.456, 0.0498, 0.7721], ["B", 0.934, 0.3302, 0.4846], ["O", 0.3202, 0.2504, 0.9056], ["Si", 0.6964, 0.2636, 0.7649], ["Si", 0.1148, 0.1005, 0.8254], ["Si", 0.325, 0.3316, 0.8619], ["O", 0.8269, 0.5776, 0.8039], ["O", 0.3845, 0.4286, 0.6971], ["O", 0.1266, 0.1051, 0.8776], ["Si", 0.604, 0.9918, 0.9081], ["B", 0.2855, 0.1993, 0.5388], ["O", 0.8267, 0.001, 0.7413], ["B", 0.7159, 0.0892, 0.8347], ["O", 0.8985, 0.6143, 0.8961], ["O", 0.4447, 0.7928, 0.7693], ["O", 0.4194, 0.2523, 0.8319]]}, "definitions": "The barrier for holes is the channel's valence edge less the insulator's, and that for electrons is the insulator's conduction edge less the channel's. By our own rule, the glass's valence edge passes over one filled level for every 20 anions, which in oxides usually puts it 0.2 to 0.7 eV under the highest, and with nitrogen can put it further. Its conduction edge passes over up to as many empty levels that are spread over fewer than ten atoms.", "run_times": ["r²SCAN and HSE06 on the channel's crystal in our DFT code (8 atoms): 26 s on 16 vCPUs (Intel Xeon).", "melt, quench and vibrations of the glass with PET-MAD, 6 runs (116 atoms): 1,017 to 2,958 s each on 4 vCPUs (AMD EPYC, Intel Xeon).", "r²SCAN relaxation of the glass in our DFT code, 6 runs (116 atoms): 87 to 425 s each on 16 vCPUs (AMD EPYC, Intel Xeon).", "levels of the glass in our DFT code, once with HSE06 and twice with dielectric-dependent PBE0, 6 runs (116 atoms): 215 to 599 s each on 16 vCPUs (AMD EPYC, Intel Xeon).", "melt and quench of the insulator on the channel with PET-MAD, 10 runs (220 atoms): 550 to 1,357 s each on 16 vCPUs (AMD EPYC, Intel Xeon).", "r²SCAN relaxation of the stack in our DFT code, 10 runs (220 atoms): 122 to 231 s each on 16 vCPUs (Intel Xeon)."]}